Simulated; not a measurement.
{"formula": "CdIn5Ga4", "space_group": "P4/mmm", "property": "relaxed structure and formation energy", "method": {"name": "r²SCAN", "program": "dft", "known_error": "On alloys and other crystals with few anions or none in our tests, it missed measured formation enthalpies by 0.05 eV per atom and volumes by 1.5% on average."}, "notes": ["A learned potential took the relaxation's first steps, and DFT finished it. No distortion of lower symmetry was looked for, except any that an order of spins or orbitals brings, so the crystal may be unstable against one.", "The hull is built from a list of measured and predicted phases of these elements, in the same method. Most of those were relaxed by a learned potential and then loosely by DFT, which in a few left the potential's cell as it was.", "The states at the Fermi level are averaged over about 0.1 eV.", "A label such as In1 counts that element's sites, in the structure's order.", "The formation energy is relative to hcp Cd, tetragonal In and α-Ga.", "Our list of phases has no other structure of this formula, so none was compared."], "values": {"formation_energy_eV_per_atom": 0.088, "energy_above_hull_meV_per_atom": 98, "cohesive_energy_eV_per_atom": 2.35, "band_gap_eV": 0.0, "states_at_fermi_level_per_eV_per_atom": 0.36, "unenhanced_sommerfeld_coefficient_mJ_per_K2_per_mol_of_atoms": 0.86, "density_g_per_cm3": 7.12, "volume_Å3_per_atom": 22.51, "magnetic_order": "none", "dimensions_of_bonding": 3, "is_polar": false, "nearest_neighbours_Å": {"In–Ga": 3.11, "Cd–Cd": 3.23}, "neighbours": {"Cd": "4 Cd at 3.23 Å and 8 In at 3.25 Å [cuboctahedron]", "In1": "8 Ga at 3.11 Å and 4 In at 3.23 Å [cuboctahedron]", "In2": "4 Ga at 3.11 Å, 4 In at 3.23 Å and 4 Cd at 3.25 Å [cuboctahedron]", "In3": "8 Ga at 3.12 Å and 4 In at 3.23 Å [cuboctahedron]", "Ga1": "8 In (4 at 3.11 and 4 at 3.12 Å) and 4 Ga at 3.23 Å [cuboctahedron]", "Ga2": "8 In (4 at 3.11 and 4 at 3.12 Å) and 4 Ga at 3.23 Å [cuboctahedron]"}, "lowest_mixture_of_other_formulas": [{"formula": "In", "space_group": "Cmce", "share_of_atoms": 0.5, "formation_energy_eV_per_atom": -0.019, "lies_below_the_elements_reference": true, "structure_is_by_analogy": true}, {"formula": "Ga", "share_of_atoms": 0.4}, {"formula": "Cd", "share_of_atoms": 0.1}], "energy_above_that_mixture_meV_per_atom": 98}, "structure": {"cell": {"a": 3.233, "c": 21.534}, "sites": [["Cd", "1a", 0, 0, 0], ["In", "1d", 0.5, 0.5, 0.5], ["In", "2h", 0.5, 0.5, 0.1073], ["In", "2h", 0.5, 0.5, 0.3038], ["Ga", "2g", 0, 0, 0.2051], ["Ga", "2g", 0, 0, 0.4021]], "relaxed_in": "r²SCAN", "before_relaxation": {"source": "a calculated one from the Alexandria database", "space_group": "P4/mmm", "cell": {"a": 3.31, "c": 21.464}, "sites": [["Cd", "1a", 0, 0, 0], ["In", "1d", 0.5, 0.5, 0.5], ["In", "2h", 0.5, 0.5, 0.1074], ["In", "2h", 0.5, 0.5, 0.3042], ["Ga", "2g", 0, 0, 0.206], ["Ga", "2g", 0, 0, 0.403]]}}, "notes_on_the_results": {"notes": ["No moments survive from a start with parallel spins."]}, "run_times": {"relaxation_and_ground_state": ["The learned potential PET-MAD, first guess at the structure, which DFT may not use (10 atoms): 10 s on 4 vCPUs (AMD EPYC).", "r²SCAN single point, 3 runs (10 atoms): from 6 s (144 k-points, light settings) to 15 s (144 k-points, spin-polarised, light settings) on 4 vCPUs (AMD EPYC), summing to 35 s.", "r²SCAN relaxation (10 atoms, 162 k-points, 6 steps): 58 s on 4 vCPUs (AMD EPYC).", "r²SCAN relaxation (10 atoms, 484 k-points, 4 steps): 35 s on 16 vCPUs (AMD EPYC).", "r²SCAN single point with band energies (10 atoms, 196 k-points, bands at 120 k-points): 8 s on 16 vCPUs (AMD EPYC).", "Together these used 18 vCPU-minutes."]}}